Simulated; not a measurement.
{"formula": "NaAu(IO3)4", "space_group": "P1", "property": "point defect", "of": {"defect": "Na on Au's site"}, "method": {"name": "HSE06 supercell at one k-point, with the atoms held where r²SCAN left them after a search in PBEsol, and corrected for its size", "program": "VASP 6.6.1, with our DFT code for the band gap and the permittivities, and pydefect 0.10.1 for the correction"}, "notes": ["Charges from 0 to −2 were calculated, in a supercell of 72 atoms whose images lie 10.4 Å apart. There, at one mean-value k-point, away from Γ, VASP relaxed ten defect structures with PBEsol, and then, with r²SCAN, the best at each charge that the defect held. A relaxation stops, often at its first step in the second functional, once it is predicted to gain under 4 meV more in the first or 8 meV in the second, and that gain is counted. One that runs out of steps may have up to 50 meV left. The size correction (after Kumagai and Oba) uses a static permittivity of 7.1 to 10.3 by axis.", "VASP then ran HSE06 on three of the defect's structures and on the perfect cell, with the atoms held. Those are the states that were stable in r²SCAN or might become so, and the hybrid hasn't tested any other charge. The valence-band top is the perfect cell's highest level, moved by r²SCAN's step from its k-point to the true top, and the gap of 3.6 eV is HSE06's by our DFT code. These values leave out spin–orbit coupling, which hardly changes the ground state's gap.", "This Na has no valence electron left to give once the defect's charge is −2, so at 0 the further holes are on the host's atoms. Only the nearest neighbours are listed, so longer bonds may be left out.", "The remaining notes are on the crystal's structure and ground state.", "A real form can lie above another if it is made at high pressure or temperature. DFT can also misrank two forms, as r²SCAN puts rutile above anatase, and hcp Co above bcc.", "In our tests on compounds of Rh, Ir, Pd, Pt or Au with oxygen or a halogen, the gap in r²SCAN was typically 30 to 50% narrower than HSE06's, which may itself be too wide."], "caution": "Some of these results are doubtful; see the notes after them.", "structure": {"cell": {"a": 5.56, "b": 7.022, "c": 8.223, "alpha": 106.17, "beta": 95.71, "gamma": 110.17}, "sites": [["Na", "1a", -0.0083, -0.007, 0.0094], ["Au", "1a", 0.2297, 0.0044, 0.464], ["I", "1a", 0.3263, 0.6311, 0.1607], ["I", "1a", 0.331, 0.7065, 0.6967], ["I", "1a", 0.6397, 0.3518, 0.8476], ["I", "1a", 0.708, 0.3058, 0.3309], ["O", "1a", 0.0369, 0.382, 0.0881], ["O", "1a", 0.089, 0.7833, 0.5749], ["O", "1a", 0.1112, 0.7863, 0.2296], ["O", "1a", 0.1803, 0.7228, 0.8811], ["O", "1a", 0.3134, 0.233, 0.691], ["O", "1a", 0.3508, 0.2209, 0.3452], ["O", "1a", 0.4657, 0.6452, 0.3725], ["O", "1a", 0.4893, 0.3127, 0.0283], ["O", "1a", 0.6051, 0.9645, 0.7715], ["O", "1a", 0.6492, 0.6214, 0.8821], ["O", "1a", 0.7081, 0.046, 0.221], ["O", "1a", 0.8456, 0.3395, 0.5509]], "relaxed_in": "r²SCAN", "starting_structure": "a measured one from the Crystallography Open Database"}, "values": {"host_band_gap_eV": 3.6, "stable_charges": [0, -2], "further_charges_may_be_stable": true, "transition_levels": [{"charges": "0/-2", "above_valence_band_eV": 1.98, "below_conduction_band_eV": 1.62}]}, "ground_state": {"method": "r²SCAN", "program": "our DFT code", "energy_above_hull_meV_per_atom": 7, "magnetic_order": "none"}, "notes_on_the_results": {"notes": ["As the Fermi level rises through the gap, the defect's charge goes from 0 to −2. (0/−2) lies 1.98 eV above the valence-band top and 1.62 eV below the conduction-band bottom. It takes more than one electron at once (negative U), and there the charge −1 lies 0.30 eV higher. No positive state was found to be stable in the gap.", "Counting from the valence-band top, the study from r²SCAN's energies, in the same gap, has (0/−2) at 1.95 eV.", "At a charge of −2, it has 6 O at 2.28 to 2.65 Å, where Au had 4 O at 1.98 Å, and lies 1.2 Å off the site. At a charge of 0, it has 6 O at 2.26 to 2.68 Å, where Au had 4 O at 1.98 Å (of which 1 O is now 3.20 Å away), and lies 1.8 Å off the site, and 2 O atoms have moved 0.9 Å off their sites, and two O have formed a bond of 1.43 Å.", "At a charge of 0, HSE06 leaves a force of 1.0 eV/Å, net of any in the perfect cell, on an atom, so that state might gain up to some tenths of an eV by relaxing.", "No run was made at a positive charge, since the search stops where PBEsol shows no level of the defect's own for more holes, so such a state isn't ruled out.", "HSE06 often makes so wide a gap too narrow, by a few tenths of an eV or, in the widest, by over 2 eV, so levels may lie further from one edge or both than is given, and one just inside the true gap may be missed.", "The remaining notes are on the crystal's structure and ground state.", "The crystal lies 7 meV per atom above another structure of this formula, a measured one (COD 4336341) in space group P2_1/c."], "on_the_method": {"known_error": "This sort of defect wasn't checked systematically, but donors' levels deeper than 0.1 eV were 0.3 eV from measured ones on average, and anion vacancies' 0.5 eV."}}, "run_times": {"this_property": ["Our DFT code, r²SCAN single point (18 atoms, 48 k-points): 43 s on 4 vCPUs (Intel Xeon).", "Our DFT code, HSE06 single point with band energies (18 atoms, 48 k-points, bands at 5 k-points): 3.5 min on 16 vCPUs (AMD EPYC).", "Our DFT code, r²SCAN single point with band energies (18 atoms, 72 k-points, bands at 4 k-points): 12 s on 16 vCPUs (AMD EPYC).", "Our DFT code, r²SCAN DFPT Γ-point phonons, permittivity and Born charges with their ground state (18 atoms, 60 k-points, further k-points of its own for the field's response): 1.8 min on 16 vCPUs (AMD EPYC).", "pydefect, finite-size charge corrections, 11 runs: 3 to 4 s each on 4 vCPUs (AMD EPYC), summing to 35 s.", "Its runs, timed or not, include those on the perfect crystal, and the semilocal search for the defect's structures."]}}